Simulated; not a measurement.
{"formula": "PbFe2(AsO4)2(OH)2", "space_group": "C2/m", "property": "surface energy and band edges", "of": {"face": "(2 0 -1)", "termination": "half a plane of PbFe2, with 2 O at 0.88 Å beneath it as cut"}, "method": {"name": "r²SCAN+U (U = 2.5 eV on Fe) on a slab, with HSE06 for the band edges that are marked so", "program": "dft", "known_error": "Magnets with a gap are untested, and on ten faces of other crystals ionisation energies were on average 0.8 eV too low in r²SCAN and 0.4 eV off in HSE06, and up to 1.7 and 1.1 too low. No slab in those tests had a U."}, "notes": ["The slab was started in the crystal's magnetic order, and no other was tried at the face.", "The band edges are the crystal's own, and leave out the face's states in the gap.", "The moments are sizes, for each element's outermost atoms, however deep those lie. Each is within a sphere whose radius is about 0.4 of its atom's shortest bond, so a change in that bond at the face changes the value by that alone.", "The cut leaves half of one plane on each side, and a face that ends in a whole plane can have very different values.", "With a U, the d or f electrons at a face may have several states, and no other was sought.", "The slab is bare and stoichiometric. A learned potential (PET-OMat) chose its cut and starting positions, from which r²SCAN+U relaxed it, with its middle held. A reconstruction may have been missed.", "The remaining notes are on the crystal's structure and ground state.", "In our tests on oxides, the gap in r²SCAN with a U missed measured ones by 0.5 eV on average, and was about as often too wide as too narrow.", "r²SCAN+U can choose the wrong magnetic order, or give one to a crystal that really has none."], "caution": "Some of these results are doubtful; see the notes after them.", "structure": {"cell": {"a": 9.109, "b": 6.23, "c": 7.624, "beta": 114.01}, "sites": [["Pb", "2a", 0, 0, 0], ["Fe", "4f", 0.25, 0.25, 0.5], ["H", "4i", 0.2156, 0, 0.7383], ["As", "4i", 0.4194, 0, 0.2155], ["O", "4i", 0.1776, 0, 0.5983], ["O", "4i", 0.283, 0, 0.991], ["O", "4i", 0.3121, 0, 0.3591], ["O", "8j", 0.0353, 0.2761, 0.269]], "relaxed_in": "r²SCAN+U (U = 2.5 eV on Fe)", "starting_structure": "a measured one from the Crystallography Open Database", "slab": {"atoms": 170, "thickness_A": 22.3, "surface_cell": {"a": 6.23, "b": 14.23, "gamma": 90.0}}}, "values": {"surface_energy_J_per_m2": 0.66, "ionisation_energy_eV": 7.32, "electron_affinity_eV": 5.03, "ionisation_energy_hse06_eV": 7.97, "electron_affinity_hse06_eV": 4.75, "gap_at_face_eV": 2.13, "filled_surface_states_above_valence_top_eV": 0.16, "tensile_surface_stress_averaged_over_directions_N_per_m": 0.3, "outer_atoms_move_out_from_slab_middle_A": {"Pb": -0.42, "Fe": {"least": -1.66, "greatest": -1.23}}, "moment_within_spheres_of_topmost_atoms_μB": {"Fe": 3.7}, "their_moment_within_spheres_in_the_crystal_μB": {"Fe": 3.99}}, "ground_state": {"method": "r²SCAN+U", "program": "dft", "energy_above_hull_meV_per_atom": 6, "magnetic_order": "antiferromagnetic"}, "notes_on_the_results": {"notes": ["Relaxing moves Fe atoms by up to 2.3 Å, so the values are of a face that has rearranged, and may no longer end as it was cut.", "The cut breaks 13.5 Fe–O (1.96 to 2.10 Å) and 6.8 Pb–O (2.59 to 2.61 Å) bonds per nm², besides 2.3 Pb–O (3.04 Å) contacts, for the two new faces together.", "The values leave out spin–orbit coupling, which takes the crystal's gap from 2.29 to 2.27 eV, and can move both band edges.", "Another cut of this face gives 0.68 J/m²."]}, "run_times": {"this_property": ["The learned potential PET-OMat, first guess at the structure, which DFT may not use (34 atoms): 10 s on 4 vCPUs (AMD EPYC).", "The learned potential PET-OMat, screening and relaxations of candidate slabs, 8 runs: from 9 s (at most 96 atoms) to 15 min (at most 200 atoms, 8 faces) on 16 vCPUs (AMD EPYC), summing to 38 min.", "r²SCAN+U relaxation in a fixed cell, 8 runs (spin-polarised, cell with vacuum): from 50 s (68 atoms, 6 k-points, 6 steps) to 9.2 min (170 atoms, 6 k-points, 8 steps) on 16 vCPUs, summing to 32 min.", "r²SCAN+U single point, 18 runs (spin-polarised): from 12 s (34 atoms, 48 k-points) to 9.6 min (170 atoms, 9 k-points, cell with vacuum) on 16 vCPUs, summing to 35 min.", "r²SCAN+U single point (170 atoms, 36 k-points, spin-polarised, cell with vacuum): 20 min on 32 vCPUs (AMD EPYC).", "r²SCAN+U single point with band energies, 5 runs (spin-polarised): from 12 s (34 atoms, 24 k-points, bands at 1 k-point) to 16 min (170 atoms, 8 k-points, bands at 14 k-points, cell with vacuum) on 16 vCPUs, summing to 37 min.", "HSE06 single point with band energies (34 atoms, 24 k-points, bands at 1 k-point, spin-polarised): 67 s on 16 vCPUs (AMD EPYC).", "HSE06 single point, 4 runs (spin-polarised, cell with vacuum): from 2.1 min (102 atoms, 2 k-points) to 7.2 min (136 atoms, 2 k-points) on 16 vCPUs (AMD EPYC), summing to 15 min.", "Together these used 53 vCPU-hours.", "These runs were for 5 cuts of its faces together."]}}